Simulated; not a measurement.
{"property": "binding energies and charge levels of a defect pair", "host": "monoclinic HfO₂", "formula": "HfO2", "space_group": "P2_1/c", "defect": "Lu on a site of Hf next to Ti on a site of Hf", "symbol": "Lu_Hf–Ti_Hf", "method": "The defects' values and the gaps are calculated by DFT, and not measured. The main ones are the hybrid HSE06's, with PBE0's and r²SCAN's beside them where those were obtained. The program is the DFT code (and for some runs version 0.2.0), a plane-wave PAW code, at 420 eV, with one mean-value k-point in each supercell. In every functional the cell is held at r²SCAN's lattice, and the host's sites and the distances between them are r²SCAN's. At each charge r²SCAN relaxed many starts in the small cell (sites, bonds made or broken, spins and random moves), and the best of those in the main cell. HSE06 then relaxed the best few at the charges that might be stable, with further starts where a carrier might settle on one atom. PBE0, whose gap is wider, relaxed HSE06's lowest states again. Charged cells have Kumagai and Oba's correction (Phys. Rev. B 89, 195205), by our own code, with the static permittivity. Band edges are the perfect crystal's in the same functional, a hybrid's from a coarse mesh plus r²SCAN's change to a fine one, and they aren't shifted to the measured gap. As a check of the size, r²SCAN's lowest structures were relaxed again in the large cell. There is no spin–orbit coupling, dispersion term or vibrational energy. Each run's spin is collinear and fixed. Open shells with no net spin were tried only on dangling bonds in a covalent crystal, or where some moments had turned over by themselves. Holes on separate anions were mostly tried only with parallel spins, so their net spin is undecided.", "known_error": "Against 60 measured levels of pairs, most of them in Si and none a deep one in an oxide, this method's HSE06 missed by 0.09 eV on average and by at most 0.42, so close levels or spins may be in the wrong order, and 14 of the 60 came out metastable or at or beyond a band's edge. Against 18 measured binding energies HSE06 missed by 0.21 eV on average and by at most 0.74, nearly always binding too strongly. Other functionals' values weren't checked against measurements. Levels in wide-gap oxides and nitrides are probably less sure, since they move with the share of exact exchange. The large cell moved about 95% of r²SCAN's levels and bindings by 0.09 eV or less, though it tends to move a layered host's further. Searching 61 defects again, with three times the random moves, found a lower state in HSE06 for 5 of them, by 0.2 to 0.5 eV, and at 7 of 183 stable charges.", "definitions": "The two parts are nearest neighbours of their kinds of site, and an interstitial lies beside its partner or on an atom beside it. A binding energy is the separate parts' energy less the pair's, so it's positive where they attract. At a fixed charge the parts share it in the cheapest way that their counted states allow, which may leave a hole (h⁺) or an electron (e⁻) to the crystal. At a given Fermi level each has its own stable charge, and electrons come and go at that level. A neutral defect is the lowest of its neutral state and its charged ones with their carriers given to the crystal, at the band's edge or self-trapped. Each charge has the lowest sites, shape and spin that were found for it, so a level may join states on unlike sites. Levels are thermodynamic. Stable charges, structures and unlabelled values are HSE06's. A level at or just beyond an edge is of a localised state, and may lie inside the real gap, above all where HSE06's is too narrow. Another functional's values are for the same charges, from its own valence band, and may lie outside its own gap. They're left out where no such state was obtained in it, or its lowest isn't counted. A state isn't counted if a carrier has over 30% of its weight spread on the far half of the atoms, so shallow, hydrogen-like levels are missing, and such a donor or acceptor shows as charged across the gap. Nor is one in which the host breaks down at an extreme charge, by joining its anions with more holes than the parts bring or by further atoms leaving their sites, though most that have a milder charge's shape do count, as do most pairs with v_O at +2. Such states weren't searched in full. A state's energy is its cell's less the perfect cell's, with its electrons exchanged at the valence band's top and no reservoir for its atoms. Its nearest atoms are in Å from its middle. An atom's moment is the spin in its share of the cell, which can be a neighbour's dangling bond's. A small v is a vacancy.", "notes_with_values_in_HSE06_unless_they_name_another_method": ["Some of these results are doubtful; see the notes after them."], "band_gap_eV": {"HSE06": 5.69, "PBE0": 6.45, "r2SCAN": 4.59}, "binding_energies": {"at_fixed_charge": [{"reaction": "Lu_Hf(+1) + Ti_Hf(+1) → Lu_Hf–Ti_Hf(+2)", "doubt": "Undecided, since in HSE06 it would move by -0.6 eV with the rearranged states that aren't counted.", "binding_eV": {"HSE06": 0.09, "PBE0": 0.09}}, {"reaction": "Lu_Hf(0) + Ti_Hf(+1) → Lu_Hf–Ti_Hf(+1)", "binding_eV": {"HSE06": 0.17, "PBE0": 0.17}}, {"reaction": "Lu_Hf(0) + Ti_Hf(0) → Lu_Hf–Ti_Hf(0)", "binding_eV": {"HSE06": 0.17, "PBE0": 0.17}}, {"reaction": "Lu_Hf(-1) + Ti_Hf(0) → Lu_Hf–Ti_Hf(-1)", "binding_eV": {"HSE06": 0.16, "PBE0": 0.16, "r2SCAN": 0.14, "r2SCAN_in_the_large_cell": 0.14}}, {"reaction": "Lu_Hf(-1) + Ti_Hf(-1) → Lu_Hf–Ti_Hf(-2)", "binding_eV": {"HSE06": -0.16, "PBE0": -0.16, "r2SCAN": -0.16, "r2SCAN_in_the_large_cell": -0.17}}, {"reaction": "Lu_Hf(-1) + Ti_Hf(-2) → Lu_Hf–Ti_Hf(-3)", "binding_eV": {"HSE06": -0.38, "PBE0": -0.38, "r2SCAN": -0.37, "r2SCAN_in_the_large_cell": -0.38}}], "by_fermi_level_in_HSE06": [{"fermi_level": "the host's own trapped hole's", "reaction": "Lu_Hf(+1) + Ti_Hf(+1) → Lu_Hf–Ti_Hf(+2)", "doubt": "Undecided, since in HSE06 it would move by -0.8 eV with the rearranged states that aren't counted.", "binding_eV": {"HSE06": 0.09}}, {"fermi_level": "mid-gap", "reaction": "Lu_Hf(-1) + Ti_Hf(0) → Lu_Hf–Ti_Hf(-1)", "binding_eV": {"HSE06": 0.16}}, {"fermi_level": "the conduction band's bottom", "reaction": "Lu_Hf(-1) + Ti_Hf(-2) → Lu_Hf–Ti_Hf(-3)", "binding_eV": {"HSE06": -0.38}}], "between_neutral_defects_in_HSE06": {"binding_eV": {"HSE06": 0.17}, "with_their_carriers_in_the_crystal": []}, "further_apart_in_r2SCAN": {"charge": -1, "about": "Some pairings beyond nearest neighbours, on the nearest pair's kinds of site, each relaxed once at its spin, with no search. A negative energy means that it's bound more strongly.", "pairings": [{"sites_apart_Å": 4.54, "energy_above_the_nearest_pair_eV": {"r2SCAN": 0.13}}]}}, "stable_charges_in_HSE06": [2, 1, 0, -1, -2, -3], "charge_transition_levels": [{"transition": "(+2/+1)", "above_valence_band_eV": {"HSE06": 0.16, "PBE0": 0.54}, "below_conduction_band_in_HSE06_eV": 5.53}, {"transition": "(+1/0)", "above_valence_band_eV": {"HSE06": 0.31, "PBE0": 0.69}, "below_conduction_band_in_HSE06_eV": 5.37}, {"transition": "(0/-1)", "above_valence_band_eV": {"HSE06": 0.49, "PBE0": 0.88}, "below_conduction_band_in_HSE06_eV": 5.2}, {"transition": "(-1/-2)", "above_valence_band_eV": {"HSE06": 4.05, "PBE0": 4.44, "r2SCAN": 3.63, "r2SCAN_in_the_large_cell": 3.64}, "below_conduction_band_in_HSE06_eV": 1.63}, {"transition": "(-2/-3)", "above_valence_band_eV": {"HSE06": 5.53, "PBE0": 5.93, "r2SCAN": 4.66, "r2SCAN_in_the_large_cell": 4.66}, "below_conduction_band_in_HSE06_eV": 0.15}], "parts_alone": {"Lu_Hf": {"stable_charges_in_HSE06": [1, 0, -1], "charge_transition_levels": [{"transition": "(+1/0)", "above_valence_band_eV": {"HSE06": 0.24, "PBE0": 0.62}, "below_conduction_band_in_HSE06_eV": 5.45}, {"transition": "(0/-1)", "above_valence_band_eV": {"HSE06": 0.49, "PBE0": 0.87}, "below_conduction_band_in_HSE06_eV": 5.2}]}, "Ti_Hf": {"stable_charges_in_HSE06": [1, 0, -1, -2], "charge_transition_levels": [{"transition": "(+1/0)", "above_valence_band_eV": {"HSE06": 0.31, "PBE0": 0.69}, "below_conduction_band_in_HSE06_eV": 5.38}, {"transition": "(0/-1)", "above_valence_band_eV": {"HSE06": 3.74, "PBE0": 4.12, "r2SCAN": 3.33, "r2SCAN_in_the_large_cell": 3.33}, "below_conduction_band_in_HSE06_eV": 1.95}, {"transition": "(-1/-2)", "above_valence_band_eV": {"HSE06": 5.31, "PBE0": 5.71, "r2SCAN": 4.45, "r2SCAN_in_the_large_cell": 4.45}, "below_conduction_band_in_HSE06_eV": 0.38}]}}, "states": [{"method": "HSE06", "charge": 2, "stable_for_fermi_levels_eV": [0.0, 0.16], "net_spin_μB": 3, "structure": "One Lu lies on a 7-fold site of Hf, with 7 O at 2.13 to 2.28 Å. One Ti lies on a 7-fold site of Hf, with 7 O at 1.82 to 2.20 Å. Those two atoms are 3.99 Å apart. Its largest moments, in μB, are 0.84 on O, 0.80 on O, 0.80 on O and 0.20 on O.", "energy_eV": {"HSE06": 14216.454}, "of_which_Kumagai_Oba_correction_eV": 0.011, "nearest_atoms": ["Lu -1.55 1.25 0.15", "Ti 1.55 -1.25 -0.15", "O 0.32 -0.02 0.39", "O 2.01 -2.65 1.15", "O 2.87 -0.16 -1.16", "O -0.22 -2.35 -0.48", "O 2.58 -0.25 1.39", "O 2.39 -2.75 -1.40", "O -0.34 2.88 -0.48", "O -2.22 -0.25 -1.26", "O 0.59 -0.60 -2.03", "O -3.10 2.48 1.27", "O -2.67 -0.26 1.44", "O -2.71 2.38 -1.45", "O -0.67 1.97 2.13"], "next_state_found": {"method": "HSE06", "higher_by_eV": {"HSE06": 0.15}, "net_spin_μB": 3, "structure": "One Lu lies on a 7-fold site of Hf, with 7 O at 2.14 to 2.32 Å. One Ti lies on a 7-fold site of Hf, with 7 O at 1.83 to 2.21 Å. Those two atoms are 3.90 Å apart. Its largest moments, in μB, are 0.83 on O, 0.82 on O and 0.81 on O."}}, {"method": "HSE06", "charge": 1, "stable_for_fermi_levels_eV": [0.16, 0.31], "net_spin_μB": 2, "structure": "One Lu lies on a 7-fold site of Hf, with 7 O at 2.12 to 2.30 Å. One Ti lies on a 7-fold site of Hf, with 7 O at 1.81 to 2.22 Å. Those two atoms are 3.90 Å apart. Its largest moments, in μB, are 0.82 on O and 0.80 on O.", "energy_eV": {"HSE06": 14216.61}, "of_which_Kumagai_Oba_correction_eV": -0.078, "nearest_atoms": ["Lu -1.51 1.22 0.18", "Ti 1.51 -1.22 -0.18", "O 0.33 -0.04 0.54", "O 2.92 -0.20 -1.12", "O 2.04 -2.67 1.17", "O -0.19 -2.38 -0.44", "O 0.67 -0.65 -2.00", "O -0.31 2.85 -0.46", "O -2.19 -0.27 -1.23", "O 2.62 -0.26 1.43", "O 2.45 -2.82 -1.39", "O -3.07 2.46 1.29", "O -2.64 -0.29 1.47", "O -0.64 1.96 2.17", "O -2.68 2.36 -1.43"], "next_state_found": {"method": "HSE06", "higher_by_eV": {"HSE06": 0.15}, "net_spin_μB": 2, "structure": "One Lu lies on a 7-fold site of Hf, with 7 O at 2.14 to 2.31 Å. One Ti lies on a 7-fold site of Hf, with 7 O at 1.83 to 2.50 Å. Those two atoms are 3.78 Å apart. Its largest moments, in μB, are 0.81 on O and 0.80 on O."}}, {"method": "HSE06", "charge": 0, "stable_for_fermi_levels_eV": [0.31, 0.49], "net_spin_μB": 1, "structure": "One Lu lies on a 7-fold site of Hf, with 7 O at 2.13 to 2.33 Å. One Ti lies on a 7-fold site of Hf, with 7 O at 1.81 to 2.24 Å. Those two atoms are 3.90 Å apart. Its largest moments, in μB, are 0.82 on O.", "energy_eV": {"HSE06": 14216.922}, "of_which_Kumagai_Oba_correction_eV": 0, "nearest_atoms": ["Lu -1.51 1.23 0.19", "Ti 1.51 -1.23 -0.19", "O 0.30 -0.06 0.49", "O 2.92 -0.23 -1.14", "O 2.03 -2.69 1.14", "O -0.19 -2.39 -0.46", "O 0.67 -0.68 -2.04", "O -0.30 2.82 -0.55", "O 2.57 -0.26 1.40", "O -2.19 -0.29 -1.26", "O -0.71 1.92 2.14", "O 2.45 -2.85 -1.41", "O -3.13 2.42 1.23", "O -2.66 -0.34 1.44", "O -2.69 2.34 -1.47"], "next_state_found": {"method": "HSE06", "higher_by_eV": {"HSE06": 0.02}, "net_spin_μB": 1, "structure": "One Lu lies on a 7-fold site of Hf, with 7 O at 2.12 to 2.33 Å. One Ti lies on a 7-fold site of Hf, with 7 O at 1.83 to 2.43 Å. Those two atoms are 3.29 Å apart. Its largest moments, in μB, are 0.50 on O and 0.46 on O."}}, {"method": "HSE06", "charge": -1, "stable_for_fermi_levels_eV": [0.49, 4.05], "net_spin_μB": 0, "structure": "One Lu lies on a 7-fold site of Hf, with 7 O at 2.14 to 2.33 Å. One Ti lies on a 7-fold site of Hf, with 7 O at 1.80 to 2.42 Å. Those two atoms are 3.80 Å apart.", "energy_eV": {"HSE06": 14217.413}, "of_which_Kumagai_Oba_correction_eV": 0.24, "nearest_atoms": ["Lu -1.40 1.27 0.23", "Ti 1.40 -1.27 -0.23", "O 0.45 0.07 0.52", "O -0.16 -2.36 -0.48", "O 0.75 -0.65 -2.03", "O 2.11 -2.67 1.15", "O 2.99 -0.22 -1.12", "O -0.20 2.87 -0.52", "O -2.10 -0.24 -1.23", "O -0.61 1.96 2.18", "O -3.02 2.46 1.27", "O -2.55 -0.30 1.47", "O 2.58 -2.86 -1.41", "O -2.58 2.38 -1.44", "O 2.71 -0.19 1.50"], "next_state_found": {"method": "HSE06", "higher_by_eV": {"HSE06": 0.07}, "net_spin_μB": 0, "structure": "One Lu lies on a 7-fold site of Hf, with 7 O at 2.13 to 2.34 Å. One Ti lies on a 7-fold site of Hf, with 7 O at 1.84 to 2.34 Å. Those two atoms are 3.20 Å apart."}}, {"method": "HSE06", "charge": -2, "stable_for_fermi_levels_eV": [4.05, 5.53], "net_spin_μB": 1, "structure": "One Lu lies on a 7-fold site of Hf, with 7 O at 2.14 to 2.35 Å. One Ti lies on a 7-fold site of Hf, with 7 O at 1.94 to 2.39 Å. Those two atoms are 3.83 Å apart. Its largest moments, in μB, are 0.90 on Ti.", "energy_eV": {"HSE06": 14221.468}, "of_which_Kumagai_Oba_correction_eV": 0.665, "nearest_atoms": ["Lu -1.41 1.27 0.23", "Ti 1.41 -1.27 -0.23", "O 0.42 0.20 0.54", "O -0.25 -2.40 -0.49", "O 0.70 -0.62 -2.09", "O -0.26 2.91 -0.50", "O 3.02 -0.16 -1.19", "O 2.09 -2.75 1.24", "O -2.15 -0.22 -1.23", "O -0.67 1.98 2.21", "O 2.54 -2.85 -1.41", "O -3.07 2.47 1.27", "O -2.60 -0.30 1.47", "O -2.62 2.39 -1.44", "O 2.68 -0.20 1.49"], "next_state_found": {"method": "HSE06", "higher_by_eV": {"HSE06": 0.02}, "net_spin_μB": 1, "structure": "One Ti lies on a 7-fold site of Hf, with 7 O at 2.03 to 2.34 Å. One Lu lies on a 7-fold site of Hf, with 7 O at 2.14 to 2.34 Å. Those two atoms are 4.02 Å apart. Its largest moments, in μB, are 0.89 on Ti."}}, {"method": "HSE06", "charge": -3, "stable_for_fermi_levels_eV": [5.53, 5.69], "net_spin_μB": 2, "structure": "One Ti lies on a 7-fold site of Hf, with 7 O at 2.13 to 2.35 Å. One Lu lies on a 7-fold site of Hf, with 7 O at 2.14 to 2.33 Å. Those two atoms are 4.02 Å apart. Its largest moments, in μB, are 1.61 on Ti.", "energy_eV": {"HSE06": 14227.001}, "of_which_Kumagai_Oba_correction_eV": 1.28, "nearest_atoms": ["Ti -0.24 -1.50 1.32", "Lu 0.24 1.50 -1.32", "O 1.01 -3.04 0.54", "O 2.09 0.46 -1.03", "O 1.57 -0.38 1.58", "O 1.44 3.14 -2.07", "O 0.56 -2.17 3.23", "O -0.94 -0.02 -0.17", "O -0.44 0.00 -2.82", "O 1.02 2.23 0.64", "O -1.88 -2.64 2.36", "O -1.39 2.71 -0.29", "O -1.32 0.13 2.52", "O -0.93 2.61 -3.01", "O -1.40 -2.60 -0.40"], "next_state_found": {"method": "HSE06", "higher_by_eV": {"HSE06": 0.03}, "net_spin_μB": 2, "structure": "One Lu lies on a 7-fold site of Hf, with 7 O at 2.15 to 2.31 Å. One Ti lies on a 7-fold site of Hf, with 7 O at 2.14 to 2.30 Å. Those two atoms are 3.52 Å apart. Its largest moments, in μB, are 1.61 on Ti."}}], "search": {"charges_tried": [-5, -4, -3, -2, -1, 0, 1, 2], "r2SCAN_relaxations_in_the_small_cell": 409, "r2SCAN_relaxations_in_the_main_cell": 35, "HSE06_relaxations": 27}, "host_crystal": {"lattice": "relaxed in r²SCAN", "primitive_cell_Å": ["5.1140 0.0000 -0.0063", "0.0000 5.1815 0.0000", "-0.8642 0.0000 5.2243"], "atoms_Å": ["Hf 0.8923 0.2168 1.5230", "Hf 3.3574 4.9648 3.6950", "Hf 3.7896 2.8075 1.0828", "Hf 0.4602 2.3740 4.1351", "O -0.1845 3.8465 2.7241", "O 4.4343 1.3350 2.4938", "O 4.0022 1.2557 5.1060", "O 0.2476 3.9258 0.1120", "O 1.6318 0.8613 3.4243", "O 2.6180 4.3202 1.7937", "O 2.1859 3.4521 4.4058", "O 2.0639 1.7294 0.8121"], "static_permittivity_in_r2SCAN_xx_yy_zz": [19.8, 18.3, 15.0], "supercells": {"small": {"atoms": 96, "nearest_image_Å": 10.6}, "main": {"atoms": 144, "nearest_image_Å": 12.4, "matrix": [[-1, 2, -1], [1, 2, 1], [2, -1, -1]], "k_point": [0.23, -0.23, -0.208]}, "large": {"atoms": 288, "nearest_image_Å": 15.9}}}, "notes_on_the_results": {"notes_with_values_in_HSE06_unless_they_name_another_method": ["Lu_Hf(+2) has a state in which atoms of the host have joined or left their sites to take the further holes, which isn't counted. It would lie under the less positive charges for a Fermi level below 0.54 eV.", "In HSE06 the host traps a hole by itself, 0.10 eV from the band's edge, so a further one that a defect holds no more than 0.05 eV deeper isn't counted."]}, "run_times": ["search of many r²SCAN relaxations, four at a time, in the small cell, 10 runs (96 atoms): 1,480 to 4,761 s each on 16 vCPUs (AMD EPYC, Intel Xeon).", "r²SCAN relaxation, in the main cell, 37 runs: 79 to 3,031 s each on 8 vCPUs (AMD EPYC, Intel Xeon).", "HSE06 band edges, in the primitive cell (12 atoms): 17 s on 32 vCPUs (AMD EPYC).", "r²SCAN band edges, in the primitive cell, 2 runs (12 atoms): 8 to 42 s each on 32 vCPUs (AMD EPYC).", "HSE06 relaxation, in the main cell, 28 runs: 7 to 30 s each on one H100.", "r²SCAN relaxation, in the large cell: 94 s on 32 vCPUs (AMD EPYC).", "r²SCAN relaxation, in the large cell, 4 runs: 7 to 14 s each on one H100.", "PBE0 relaxation, in the main cell, 7 runs: 7 to 23 s each on one H100.", "PBE0 band edges, in the primitive cell (12 atoms): 15 s on 32 vCPUs (AMD EPYC)."]}